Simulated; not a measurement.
{"formula": "Mn3O5", "space_group": "P-1", "property": "relaxed structure and formation energy", "method": {"name": "r²SCAN+U (U = 1.7 eV on Mn)", "program": "dft", "known_error": "On oxides and halides with a U in our tests, it missed measured formation enthalpies by 0.03 eV per atom and volumes by 1% on average. Its competing phases and elements may have used any of our builds. Put on one zero, their energies agreed within 0.13 meV per atom in nine of ten, but about one magnetic run in fifty ended in another state."}, "notes": ["A learned potential took the relaxation's first steps, and DFT finished it. No distortion of lower symmetry was looked for, except any that an order of spins or orbitals brings, so the crystal may be unstable against one.", "The hull is built from a list of measured and predicted phases of these elements, in the same method. Most of those were relaxed by a learned potential and then loosely by DFT, which in a few left the potential's cell as it was.", "The energies of the metals with a U, and of O₂, F₂ and Cl₂, each have a shift that is fitted to measured formation enthalpies.", "The states at the Fermi level are averaged over about 0.1 eV.", "A label such as Mn1 counts that element's sites, in the structure's order.", "The formation energy is relative to Mn's fitted energy and O₂'s fitted energy.", "r²SCAN+U can choose the wrong magnetic order, or give one to a crystal that really has none."], "caution": "Some of these results are doubtful; see the notes after them.", "structure": {"cell": {"a": 5.017, "b": 5.43, "c": 7.298, "alpha": 108.82, "beta": 93.46, "gamma": 115.32}, "sites": [["Mn", "1a", 0, 0, 0], ["Mn", "1b", 0, 0, 0.5], ["Mn", "2i", 0.3735, 0.7327, 0.2822], ["Mn", "2i", 0.3712, 0.7633, 0.7884], ["O", "2i", 0.02, 0.3679, 0.1571], ["O", "2i", 0.2123, 0.9976, 0.2348], ["O", "2i", 0.2684, 0.8572, 0.5686], ["O", "2i", 0.3406, 0.3927, 0.6554], ["O", "2i", 0.4059, 0.1643, 0.9551]], "relaxed_in": "r²SCAN+U (U = 1.7 eV on Mn)", "before_relaxation": {"source": "a guess, made by putting other elements into another crystal's structure, and relaxing or resizing it with learned potentials", "space_group": "P-1", "cell": {"a": 4.958, "b": 5.393, "c": 7.288, "alpha": 109.14, "beta": 93.05, "gamma": 115.7}, "sites": [["Mn", "1a", 0, 0, 0], ["Mn", "1b", 0, 0, 0.5], ["Mn", "2i", 0.374, 0.734, 0.2813], ["Mn", "2i", 0.3745, 0.7648, 0.7889], ["O", "2i", 0.0194, 0.3692, 0.1563], ["O", "2i", 0.2088, 0.9968, 0.2347], ["O", "2i", 0.2664, 0.8539, 0.5688], ["O", "2i", 0.3427, 0.3939, 0.6548], ["O", "2i", 0.4103, 0.1703, 0.9574]]}}, "values": {"formation_energy_eV_per_atom": -1.911, "energy_above_hull_meV_per_atom": 38, "band_gap_eV": 0.0, "states_at_fermi_level_per_eV_per_atom": 0.24, "unenhanced_sommerfeld_coefficient_mJ_per_K2_per_mol_of_atoms": 0.57, "density_g_per_cm3": 4.91, "volume_Å3_per_atom": 10.34, "magnetic_order": "ferromagnetic", "kind_of_order_is_decided_in_this_method": false, "net_moment_μB_per_formula_unit": 11.0, "dimensions_of_bonding": 3, "is_polar": false, "nearest_neighbours_Å": {"Mn–O": 1.86}, "neighbours": {"Mn1 and Mn4": "6 O at 1.86 to 2.05 Å [MnO₆ octahedron, angles 80 to 102°]", "Mn2": "6 O (2 at 1.93, 2 at 1.96 and 2 at 2.26 Å) [MnO₆ octahedron, uneven bonds, angles 84 to 96°]", "Mn3": "6 O at 1.88 to 2.21 Å [MnO₆ octahedron, uneven bonds, angles 77 to 107°]", "O1 and O4": "3 Mn at 1.86 to 1.96 Å", "O2": "4 Mn at 1.97 to 2.26 Å", "O3 and O5": "4 Mn at 1.93 to 2.21 Å"}, "shortest_distances_of_other_pairs_Å": {"Mn–Mn": 2.72}, "lowest_mixture_of_other_formulas": [{"formula": "Mn5O8", "space_group": "C2/m", "share_of_atoms": 0.812, "formation_energy_eV_per_atom": -1.976, "structure_is_from": "the Materials Project"}, {"formula": "MnO2", "space_group": "P4_2/mnm", "share_of_atoms": 0.188, "formation_energy_eV_per_atom": -1.836, "structure_is_from": "the Materials Project"}], "energy_above_that_mixture_meV_per_atom": 38}, "notes_on_the_results": {"notes": ["Through their 6 O, Mn1 and Mn2 each share edges with 4 Mn, and corners with 8 Mn (Mn–O–Mn 119 to 138°). Through their 6 O, Mn3 and Mn4 each share a face with 1 Mn, edges with 3 Mn, and corners with 7 Mn (Mn–O–Mn 123 to 138°).", "Another structure of this formula, one built by analogy in space group C2/c, lies 7 meV per atom above the crystal.", "The relaxed crystal is itself among the listed phases, one built by analogy.", "The magnetic order is undecided, since the lowest states are too close to rank with confidence.", "Occupations of the d shells' natural orbitals, out of 1 for each spin, with U = 1.7 eV on Mn: Mn1, majority 0.99 × 3, 0.61, 0.59 and minority 0.26, 0.25, 0.10, 0.08 × 2; Mn2, majority 1.00, 0.99 × 2, 0.94, 0.58 and minority 0.22, 0.13, 0.07, 0.06, 0.05; Mn3, majority 0.99 × 2, 0.98, 0.94, 0.59 and minority 0.21, 0.13, 0.08, 0.06 × 2; Mn4, majority 0.99 × 3, 0.62, 0.60 and minority 0.26, 0.24, 0.11, 0.09 × 2.", "The electrons with a U may settle in several states, and this is the lowest that a search found in this cell.", "It has no gap, as the valence and conduction bands overlap, by at least 0.45 eV.", "The crystal comes out as a metal with its U, which suits insulators: a U favours moments, and an order of charges or orbitals that would open a gap can be missed."]}, "run_times": {"relaxation_and_ground_state": ["The learned potential PET-OMat, first guess at the structure, which DFT may not use (16 atoms): 11 s on 4 vCPUs (Intel Xeon).", "r²SCAN+U single point, 50 runs (spin-polarised): from 7 s (16 atoms, 60 k-points) to 69 s (16 atoms, 540 k-points) on 16 vCPUs, summing to 17 min.", "r²SCAN+U single point, 6 runs (16 atoms, 40 k-points, spin-polarised, light settings): 14 to 20 s each on 4 vCPUs (AMD EPYC), summing to 1.7 min.", "r²SCAN+U search for the lowest filling of the orbitals, 3 runs (16 atoms, 18 k-points, spin-polarised, light settings): 11 to 57 s each on 4 vCPUs, summing to 90 s.", "r²SCAN+U relaxation, 8 runs (spin-polarised): from 44 s (16 atoms, 280 k-points, 7 steps) to 2.0 min (16 atoms, 280 k-points, 9 steps) on 16 vCPUs, summing to 9.8 min.", "r²SCAN+U single point with band energies, 6 runs (16 atoms, 540 k-points, spin-polarised): from 35 s (bands at 30 k-points) to 59 s (bands at 353 k-points) on 16 vCPUs (AMD EPYC), summing to 4.5 min.", "Together these used 8.5 vCPU-hours."]}}